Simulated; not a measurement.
{"formula": "Mg3Zr5", "space_group": "Cmmm", "property": "magnetic ground state among collinear orders", "method": {"name": "r²SCAN", "program": "dft", "known_error": "On metals with no moment on V to Ni or in an f shell in our tests, it told rightly whether a magnet has a net moment or is an antiferromagnet in 4 of 7, gave moments to 7 of 18 that have no magnetic order, and made weak magnets' moments several times too large. Its competing phases and elements may have used any of our builds. Put on one zero, their energies agreed within 0.13 meV per atom in nine of ten, but about one magnetic run in fifty ended in another state."}, "notes": ["The moments are spins alone, and a site's is that within a sphere whose radius is about 0.4 of its atom's shortest bond.", "A label such as Zr2 counts that element's sites, in the structure's order."], "caution": "Some of these results are doubtful; see the notes after them.", "values": {"magnetic_order": "antiferromagnetic", "kind_of_order_is_decided_in_this_method": true, "net_moment_μB_per_formula_unit": 0.0, "site_moments_μB": {"Zr2": [0.36, -0.36]}, "list_of_orders": [{"order": "the ground state's order (spins opposed in none of the Zr2–Zr2 pairs at 4.16 Å, all at 4.49 Å and all at 4.80 Å)", "energy_meV_per_magnetic_atom": -7.9}, {"order": "spins opposed in none of the Zr2–Zr2 pairs at 4.16 Å, all at 4.49 Å and none at 4.80 Å", "energy_meV_per_magnetic_atom": -3.7}, {"order": "spins opposed in all of the Zr2–Zr2 pairs at 4.16 Å, none at 4.49 Å and none at 4.80 Å (0.2 μB on Zr)", "energy_meV_per_magnetic_atom": -3.0}, {"order": "spins opposed in all of the Zr2–Zr2 pairs at 4.16 Å, none at 4.49 Å and all at 4.80 Å", "energy_meV_per_magnetic_atom": -1.5}, {"order": "no moments", "energy_meV_per_magnetic_atom": 0}]}, "structure": {"cell": {"a": 8.314, "b": 9.606, "c": 4.486}, "sites": [["Mg", "2a", 0, 0, 0], ["Mg", "4h", 0.2265, 0, 0.5], ["Zr", "2b", 0.5, 0, 0], ["Zr", "4e", 0.25, 0.25, 0], ["Zr", "4j", 0, 0.2823, 0.5]], "relaxed_in": "r²SCAN", "starting_structure": "a calculated one from the Alexandria database"}, "ground_state": {"method": "r²SCAN", "program": "dft", "energy_above_hull_meV_per_atom": 88}, "notes_on_the_results": {"notes": ["By their coarse meshes of k-points, the list's energies can be several meV off.", "Another structure of this formula, one from Alexandria in space group Pmm2, lies 34 meV per atom below the crystal.", "Spins are parallel out to 4.16 Å, and opposed in all of the Zr2–Zr2 pairs at 4.49 Å and in all at 4.80 Å. DFT often gives a metal weak moments that the real one lacks, so this one's may not be real.", "This is the lowest state found from 12 collinear starts. The list's distances and energies, per magnetic atom, are from rougher runs with fewer k-points, on the structure relaxed from parallel spins. With the full k-points, and relaxed only where that promised a gain, this state lies 7.3 meV per magnetic atom below the state without moments. Relaxing this order promised next to no gain, so its structure is the one to which the parallel start relaxed. The atoms that count as magnetic here are 2/5 of the Zr."]}}